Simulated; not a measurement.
{"formula": "Ag2CuRhF6", "space_group": "P2_1/c", "property": "band gap", "method": {"name": "HSE06, without phonons or spin–orbit coupling, but for the values that name the coupling", "program": "dft", "known_error": "In our tests on 13 compounds of Ru, Rh or Os without moments, to which it gave under 2.3 eV, HSE06's gap was always wider than the measured one, by 0.35 eV on average."}, "notes": ["Coordinates of k are in the reciprocal axes of the conventional cell."], "structure": {"cell": {"a": 5.7, "b": 5.65, "c": 9.772, "beta": 125.39}, "sites": [["Ag", "4e", 0.2386, 0.0431, 0.7483], ["Cu", "2a", 0, 0, 0], ["Rh", "2d", 0.5, 0, 0.5], ["F", "4e", 0.1694, 0.2041, 0.4561], ["F", "4e", 0.2507, 0.7121, 0.4531], ["F", "4e", 0.3422, 0.0126, 0.2531]], "relaxed_in": "r²SCAN", "starting_structure": "a calculated one from the Alexandria database"}, "values": {"band_gap_eV": 1.46, "gap_type": "indirect", "valence_top_at": "zone-boundary point k = (0, 0.5, 0.5)", "conduction_bottom_at": "Γ", "least_direct_gap_eV": 1.67, "least_direct_gap_at": "Γ", "band_gap_with_spin_orbit_eV": 1.44}, "ground_state": {"method": "r²SCAN", "program": "dft", "energy_above_hull_meV_per_atom": 68, "band_gap_eV": 0.4, "magnetic_order": "none"}, "notes_on_the_results": {"notes": ["The gap with spin–orbit coupling is HSE06's, less the 0.02 eV that the coupling takes from the gap in r²SCAN on this structure."]}, "run_times": {"this_property": ["HSE06 single point with band energies (20 atoms, 75 k-points, bands at 11 k-points): 51 s on 16 vCPUs (AMD EPYC).", "r²SCAN+SOC single point with band energies (20 atoms, 75 k-points, with a search for the band edges over many further k-points): 28 s on 16 vCPUs (AMD EPYC).", "Together these used 21 vCPU-minutes.", "Of these, the runs added for a study of the band edges with spin–orbit coupling (methods run: r²SCAN+SOC) used 7.5 vCPU-minutes.", "A calculation may also rest on runs that weren't added for it."]}}